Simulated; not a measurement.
{"material": "amorphous Ge₄₃Te₃₈Se₁₉", "nominal_atomic_percent": {"Ge": 43.0, "Se": 19.0, "Te": 38.0}, "how_its_cells_were_made": "A learned potential (a NEP) cooled 6 melts of about 100 atoms (starting temperature 1200 K) at 0.7 to 2.1 K/ps, under 0.3 GPa, and another, PET-MAD, annealed them. VASP, in r²SCAN+rVV10 without spin, then relaxed each glass's atoms and volume at 0 K. The melts were cooled under a load, which was chosen to bring six trial glasses near their measured densities. So fast a quench leaves more disorder than a real glass has, and the composition may really crystallise or unmix.", "remarks": ["Some of these results are doubtful; see the notes after them."], "cell": "Number 3 of 5. One cell's values scatter about the glass's.", "atoms_in_the_cell": {"Ge": 43, "Se": 19, "Te": 38}, "structure": {"method": "A learned potential's quench, last relaxed in r²SCAN+rVV10 by our DFT code.", "cubic_cell_side_angstrom": 14.455, "positions_angstrom": {"Ge": [[12.4, 4.41, 7.9], [7.55, 7.08, 13.24], [4.96, 10.18, 11.39], [13.59, 2.14, 10.95], [3.91, 9.92, 4.18], [10.2, 5.02, 11.12], [6.16, 13.99, 8.87], [7.38, 13.08, 5.51], [13.23, 2.03, 7.41], [4.54, 9.9, 0.4], [9.78, 0.91, 13.79], [12.57, 8.69, 2.45], [10.97, 9.5, 11.28], [1.06, 11.36, 1.6], [6.2, 10.44, 5.22], [7.11, 12.49, 1.22], [9.62, 0.47, 3.09], [1.99, 3.79, 5.82], [6.55, 2.46, 1.87], [3.54, 0.71, 14.18], [0.57, 5.76, 2.92], [11.83, 11.69, 0.12], [5.18, 3.66, 8.02], [6.66, 4.38, 10.87], [1.14, 11.83, 6.28], [14.19, 10.93, 10.64], [5.5, 2.09, 6.16], [8.17, 7.15, 4.61], [13.5, 13.45, 13.72], [12.68, 11.33, 8.68], [1.66, 4.01, 14.24], [9.71, 6.13, 1.21], [6.88, 13.34, 12.59], [3.55, 4.02, 1.34], [6.07, 9.45, 9.02], [2.85, 0.51, 8.24], [2.46, 10.14, 7.42], [12.03, 7.77, 4.74], [9.71, 10.71, 3.04], [9.7, 5.25, 5.16], [2.81, 12.79, 13.65], [9.49, 12.79, 10.0], [13.69, 4.66, 11.5]], "Se": [[3.63, 0.67, 5.88], [4.48, 12.19, 1.11], [0.39, 13.02, 11.66], [13.21, 9.36, 12.19], [10.18, 13.45, 0.99], [3.92, 8.53, 2.2], [7.26, 10.46, 2.76], [0.66, 13.81, 1.03], [0.75, 13.7, 7.65], [7.41, 0.8, 6.94], [8.4, 4.01, 12.48], [9.77, 9.01, 4.98], [4.64, 11.06, 7.65], [1.98, 2.06, 12.92], [0.25, 7.86, 1.74], [5.66, 4.34, 0.39], [10.99, 9.69, 8.92], [11.21, 5.79, 3.34], [11.81, 5.35, 12.88]], "Te": [[6.22, 3.81, 4.34], [6.07, 1.24, 13.55], [6.18, 7.81, 6.08], [8.09, 0.43, 10.61], [2.27, 8.36, 5.55], [12.53, 1.49, 13.53], [9.24, 2.83, 1.3], [10.7, 6.28, 7.31], [9.82, 2.59, 5.4], [7.76, 11.61, 8.39], [4.94, 2.45, 10.35], [6.79, 9.82, 13.45], [3.13, 5.44, 3.47], [4.5, 12.83, 11.35], [5.41, 6.51, 11.69], [2.39, 12.2, 3.93], [1.13, 2.74, 8.47], [10.5, 8.71, 0.74], [13.69, 6.16, 9.37], [11.63, 13.7, 8.88], [9.91, 11.66, 12.32], [2.94, 9.35, 12.92], [13.3, 10.62, 6.26], [3.42, 5.45, 7.48], [14.1, 3.79, 1.45], [9.98, 12.96, 5.09], [7.55, 4.7, 8.44], [1.59, 9.28, 9.7], [11.22, 2.74, 9.72], [13.81, 0.79, 5.11], [14.34, 5.53, 5.44], [13.03, 11.32, 2.65], [9.05, 7.72, 11.0], [3.45, 1.58, 2.21], [7.31, 6.69, 2.27], [1.33, 5.86, 12.51], [6.7, 14.34, 3.17], [11.98, 2.2, 3.6]]}}, "density": {"method": "The volume that VASP's r²SCAN+rVV10 gave after the learned potential's quench.", "known_error": "It was about 4% under the measured density in 32 chalcogenide glasses and films.", "g_per_cm3": 5.21}, "thermal_conductivity": {"method": "Calculated by the harmonic theory of Allen and Feldman, in r²SCAN+rVV10 without spin, by our plane-wave PAW DFT code. That relaxed the cell's atoms again at its volume, to 0.003 eV/Å, and found its force constants by perturbation theory, at 300 eV and Γ. They were interpolated to 4×4×4 wavevectors. The long-ranged forces of the Born charges are left out in this cell, where the filled and empty levels at that k-point, which may be a defect's, lie within 0.5 eV, and the levels there are smeared by 0.05 eV. A mode's diffusivity sums its couplings to the others by the heat flux, and we gave that sum's delta function a Gaussian's standard deviation of 0.33 meV, which is four spacings of the lower half of the modes. The modes have Bose–Einstein statistics, and the structure is frozen at every temperature. Anharmonicity, the long free paths of sound waves, any electrons' heat and a film's interfaces are left out.", "known_error": "It usually reads low, and it failed its check on changes. For about 35 chalcogenide glasses and films at room temperature, it gave a median of about 0.75 of the measured value, and 0.6 to 1.15 for eight in ten. Most bulk selenides read about 0.7, as did Ge₂Sb₂Te₅, the best-measured film, while one laboratory's films and two Te-rich glasses mostly read high. It followed the changes among bulk Ge–Ga–Se glasses, but among like tellurides it did worse than assuming none. Other temperatures are unchecked, and many such glasses soften or crystallise below 600 K.", "at_300_k_w_per_m_k": 0.162, "along_x_y_and_z_at_300_k_w_per_m_k": [0.169, 0.154, 0.162], "by_temperature_w_per_m_k": {"100 K": 0.15, "150 K": 0.157, "200 K": 0.16, "250 K": 0.161, "300 K": 0.162, "400 K": 0.163, "500 K": 0.163, "600 K": 0.163}}, "notes_on_the_results": {"remarks": ["1 of the 6 melts showed Bragg peaks at first, and ended amorphous only when cooled again, faster.", "1 of the 6 melts ended with crystallites or stacked layers, and is left out."]}, "run_times": ["r²SCAN+rVV10 relaxation, perturbation theory and Allen–Feldman sums in our DFT code (100 atoms): 945 s on 16 vCPUs (AMD EPYC)."]}